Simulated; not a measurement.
{"formula": "Zr2O(PO4)2", "space_group": "Cmce", "property": "spin–orbit splittings at the band edges", "method": {"name": "r²SCAN with spin–orbit coupling", "program": "dft", "known_error": "In our tests on 11 semiconductors with no atom heavier than tellurium, r²SCAN's split-off energies were typically 5% under the measured ones (in Carrier and Wei, arXiv:cond-mat/0403409), while its gaps are usually too narrow, and its spin splittings have had only one test against measurement (Sakano et al., arXiv:1205.3005)."}, "notes": ["The bands, and so the gap, were made self-consistent with spin–orbit coupling, with no atom moved.", "The crystal has an inversion, which with time reversal keeps every level twofold, so no band's spins are split.", "Coordinates of k are in the reciprocal axes of the conventional cell.", "The remaining notes are on the crystal's structure and ground state.", "The gap in r²SCAN is typically 20 to 30% too narrow, by our tests."], "values": {"r²SCAN_gap_without_the_coupling_eV": 4.88, "r²SCAN_gap_with_the_coupling_eV": 4.87, "valence_top_at": "near k = (0, 0, 0.44)", "conduction_bottom_at": "zone-boundary point k = (0.5, 0.5, 0.5)", "valence_spin_splitting_meV": 0, "valence_spin_splitting_coefficient_α_eV_Å": 0, "conduction_spin_splitting_meV": 0, "conduction_spin_splitting_coefficient_α_eV_Å": 0}, "structure": {"cell": {"a": 6.665, "b": 8.704, "c": 11.923}, "sites": [["Zr", "8f", 0, 0.2057, 0.0626], ["P", "8f", 0, 0.1067, 0.3533], ["O", "4a", 0, 0, 0], ["O", "8f", 0, 0.0632, 0.6229], ["O", "8f", 0, 0.1384, 0.229], ["O", "16g", 0.1753, 0.1903, 0.415]], "relaxed_in": "r²SCAN", "starting_structure": "a measured one from the Crystallography Open Database"}, "ground_state": {"method": "r²SCAN", "program": "dft", "energy_above_hull_meV_per_atom": 0, "magnetic_order": "none"}, "notes_on_the_results": {"notes": ["Without the coupling, neither edge is a threefold level that lies clear of the other bands, so no split-off energy is given."]}, "run_times": {"this_property": ["r²SCAN+SOC single point with band energies (26 atoms, 30 k-points, with a search for the band edges): 5.3 min on 16 vCPUs (AMD EPYC)."]}}